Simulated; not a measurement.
{"property": "capture of carriers at a defect's level", "host": "α-quartz SiO₂", "formula": "SiO2", "space_group": "P3_221", "defect": "Sn on a site of Si next to an interstitial F", "symbol": "Sn_Si–F_i", "level": "(0/-1)", "series": ["Capture at the levels of Sn_Si–F_i in α-quartz SiO₂", "Capture at the (0/-1) level of Sn_Si in α-quartz SiO₂, alone and with a neighbouring defect", "Capture at the (0/-1) level of F_i in α-quartz SiO₂, alone and with a neighbouring defect"], "method": "Every value is calculated by DFT, and not measured, in our plane-wave PAW DFT code. Each is under its method's name: the screened hybrid HSE06; DD-r²SCAN, which is r²SCAN with a share of 1/ε∞ = 0.417 of unscreened exact exchange; the middle-range hybrid HISS; or plain r²SCAN, whose gap is too narrow. The cell has 144 sites, on r²SCAN's lattice, with one mean-value k-point and smooth cutoffs centred on 510 eV (HSE06 and HISS) and 570 eV (DD-r²SCAN and r²SCAN). Each charge's start came from a search of many sites, shapes and spins in r²SCAN and HSE06, on an earlier build. HSE06 relaxed those starts. To find two states that a downhill path joins, one charge's structure is then given the other charge and relaxed. Each method relaxed both states at those spins, and followed each along the line through the minima, with closed shells kept unpolarised. Lower electronic states were searched for at both minima's structures, and not at the other points. The points take a looser SCF tolerance than the default, which moved a test's energy by under 0.2 meV. Where the carrier leaves its orbital on the defect, the difference of the two curves is extended as a straight line. Levels have Kumagai and Oba's correction (Phys. Rev. B 89, 195205), and count from that method's own band edges. The ions beyond the cell are added, as a second vibration that a point charge displaces, to the relaxation energies, Huang–Rhys factors, light, barriers and cross-sections. Cross-sections follow Alkauskas, Yan and Van de Walle (Phys. Rev. B 90, 075202), on each method's anharmonic curves. All take HSE06's electron–phonon coupling with the bands within 26 meV of the edge, uncorrected for the cell's charge, and a point charge's Sommerfeld factor at HSE06's harmonic mean mass. That analysis is by our own code. There is no spin–orbit coupling, dispersion term, vibrational entropy or narrowing of the gap by vibrations.", "lab_check": {"result": "This kind missed most of the marks that were set before it was compared with measurements. Only its levels passed. The figures are HSE06's, mostly for Si, Ge and GaN, and no gate oxide or silicon nitride was checked.", "levels": "Passed in HSE06 and DD-r²SCAN, and missed in the other two. 55 of 57 were found, and missed by 0.13 eV on average (10% of the gap), and by up to 0.67. DD-r²SCAN's missed by 0.13, HISS's by 0.18 and r²SCAN's by 0.28. Differences within a host missed by 0.14 eV, which is 90% of their mean size, though those over 0.2 eV had the right sign in 93% of pairs. The only three in oxides (Ga₂O₃ and ZnO) were all about 0.4 eV too shallow (34 to 71% of their depth). HSE06's gaps of GaN and AlN are 8% too narrow, and the other hybrids' 5 to 16% too wide. Oxides' gaps may be further off.", "relaxation_energies": "Missed. 20 were too large by 0.17 eV on average (53% of the measured mean), as an offset and not a factor, and the other hybrids' were larger still. In GaN about 0.07 eV of that comes from how the measured ones are defined. Changes within a host were good to 28%, and those over 0.1 eV had the right sign in 96% of pairs. Ten phonon energies were 37% too low, largely as they leave out the ions beyond the cell.", "light": "Missed. All 16 energies were too low, by 0.45 eV on average (17%; DD-r²SCAN's missed by 12% and HISS's by 11%) and by up to 1.3 in ZnO, though changes over 0.2 eV within a host all had the right sign. Ten widths in GaN were within 11% on average, but their order was unreliable.", "cross_sections": "Missed badly. 30 of 44 got a value. The 16 that release under three times their relaxation energy were off by a median factor of 10, and by up to 10⁵. The other 14 were off by a median factor of about 6,000, and by up to 10¹⁰ or more, nearly all too low, as were all 7 at attractive centres.", "barriers": "Missed. The cross-sections' own had a value for only 11, which missed by 0.02 eV on average, or as much as their size. Of the 16 classical barriers on the curves, 8 were under 0.1 eV, and the rest were 0.12 to 2.3 eV. So a high barrier or a small cross-section here doesn't show that the real capture is slow."}, "known_error": "A random sample, of 69 levels of 25 defects, was repeated in HSE06 in a cell about twice as large, at one k-point. In gaps over 2 eV the levels moved by 0.3% of the gap on average, the relaxation energies by 1.5% of their mean and the barriers by 5% of theirs. In narrower gaps those were 1.3%, 7% and 27%, the last mostly in a few cases. Cross-sections typically moved under twofold, but at worst by over 10⁵ (in Ge). By the later, fuller set of those repeats, about one in nine distances between the minima, and one in seven Huang–Rhys factors, moved by 10% or more. Searching 26 crossings in all coordinates changed their barriers by about 20% of their mean, and lowered 5 by over 0.1 eV. In a small cell, VASP's HSE06 repeated 172 sums of the two relaxation energies to 0.3% of their mean in the wider gaps, and to 0.5% in the narrower. In one more it ended in another electronic state, and was 55% higher. A barrier that rests on an extended curve is rough. Searching 61 defects again, with three times the random moves, found a lower state at 7 of their 183 stable charges (4%).", "definitions": "Q is the mass-weighted distance along the straight line from the higher charge's minimum (x = 0) to the lower's (x = 1). A charge's relaxation energy is its energy at the other's structure above its own minimum. Its phonon energy is from the cell's curvature along Q about that minimum, and its Huang–Rhys factor counts the phonons in its relaxation. A barrier on the curves is the least classical energy at which the two states meet, with the carrier at its band's edge. Tunnelling or a crossing off the line can make a real activation energy far lower, and a repulsive centre's field adds to it. Marcus's is (released − λ)²/4λ, for the mean relaxation energy λ, where the two are within twofold. A capture is inverted if it releases more than the final charge's relaxation energy. Light's energies are vertical ones, between the level and that band's edge. They're given where they lie in the gap and both charges keep the carrier on the defect, and don't show that it glows. A width is at half height, for a Gaussian. It takes one vibration along the line for all those in the cell, and so is narrower than they would give wherever soft and stiff ones both take part. A cross-section is for direct capture by many phonons alone, into one final structure, and is the coefficient over √(3kT/m), with the density-of-states mass. It leaves out capture through excited or hydrogen-like states, other vibrations, Auger capture and light, so a real one can be far larger. The carrier is taken to be in its band, though many oxides trap holes by themselves. A host's atom between the sites, with an empty site beside it, has sometimes just swung aside by about 1 Å, with its bonds whole. A small v is a vacancy.", "notes_with_values_in_HSE06_unless_they_name_another_method": ["Some of these results are doubtful; see the notes after them."], "band_gap_eV": {"HSE06": 7.82, "DD-r²SCAN": 10.58, "HISS": 8.97, "r²SCAN": 6.61}, "level_above_valence_band_eV": {"HSE06": 1.66, "DD-r²SCAN": 3.32, "HISS": 2.2, "r²SCAN": 0.92}, "distance_between_the_minima_u½Å": {"HSE06": 3.9, "DD-r²SCAN": 4.04, "HISS": 4.0, "r²SCAN": 3.75}, "longest_move_of_an_atom_Å": {"HSE06": 0.43, "DD-r²SCAN": 0.49, "HISS": 0.48, "r²SCAN": 0.4}, "part_of_each_relaxation_energy_from_ions_beyond_the_cell_eV": 0.33, "states": [{"charge": 0, "net_spin_μB": 1, "structure_in_HSE06": "One Sn lies on a 4-fold site of Si, with 4 O at 1.90 to 2.07 Å and 1 F at 2.02 Å. One F lies between the sites, with 1 Sn at 2.02 Å and 4 O at 2.06 to 2.66 Å. Those two atoms are 2.02 Å apart.", "relaxation_is_a_rough_one_from_an_extended_curve_in": "r²SCAN", "relaxation_energy_eV": {"HSE06": 1.31, "DD-r²SCAN": 1.85, "HISS": 1.75, "r²SCAN": 1.17}, "phonon_energy_meV": {"HSE06": 31, "DD-r²SCAN": 29, "HISS": 30, "r²SCAN": 27}, "Huang_Rhys_factor": {"HSE06": 34.0, "DD-r²SCAN": 55.0, "HISS": 50.0, "r²SCAN": 33.0}}, {"charge": -1, "net_spin_μB": 0, "structure_in_HSE06": "One Sn lies on a 4-fold site of Si, with 4 O at 1.94 to 1.98 Å and 1 F at 1.98 Å. One F lies between the sites, with 1 Sn at 1.98 Å, 9 O at 2.48 to 3.03 Å and 2 Si at 2.63 to 2.69 Å. Those two atoms are 1.98 Å apart. Only an atom's twelve nearest neighbours are counted, and others may be as near as the last.", "relaxation_energy_eV": {"HSE06": 2.18, "DD-r²SCAN": 2.21, "HISS": 2.22, "r²SCAN": 1.94}, "phonon_energy_meV": {"HSE06": 30, "DD-r²SCAN": 32, "HISS": 32, "r²SCAN": 29}, "Huang_Rhys_factor": {"HSE06": 64.0, "DD-r²SCAN": 61.0, "HISS": 62.0, "r²SCAN": 58.0}}], "electron_capture": {"reaction": "Sn_Si–F_i(0) + e⁻ → Sn_Si–F_i(-1)", "centre": "neutral", "energy_released_eV": {"HSE06": 6.16, "DD-r²SCAN": 7.26, "HISS": 6.77, "r²SCAN": 5.69}, "barrier_rests_on_an_extended_curve_in": "HISS", "Marcus's_barrier_eV": {"HSE06": "over 2.5", "DD-r²SCAN": "over 2.5", "HISS": "over 2.5", "r²SCAN": "over 2.5"}, "emitted_light_eV": {"HSE06": 3.98, "DD-r²SCAN": 5.05, "HISS": 4.55, "r²SCAN": 3.75}, "its_width_at_0_K_eV": {"HSE06": 0.8, "DD-r²SCAN": 0.75, "HISS": 0.77, "r²SCAN": 0.77}, "absorbed_light_that_frees_the_carrier_eV": {"HSE06": 7.47, "DD-r²SCAN": 9.11, "HISS": 8.52}, "direct_multiphonon_cross_section_at_300_K_cm²": {"HSE06": "under 1e-24", "DD-r²SCAN": "under 1e-24", "HISS": "under 1e-24", "r²SCAN": "under 1e-24"}, "in_HSE06": {"coupling_eV_per_u½Å": 0.0077, "coupling_taken_at": "Sn_Si–F_i(0)", "Sommerfeld_factor_at_300_K": 1.0}}, "hole_capture": {"reaction": "Sn_Si–F_i(-1) + h⁺ → Sn_Si–F_i(0)", "centre": "attractive", "energy_released_eV": {"HSE06": 1.66, "DD-r²SCAN": 3.32, "HISS": 2.2, "r²SCAN": 0.92}, "barrier_rests_on_an_extended_curve_in": "HSE06, DD-r²SCAN, HISS and r²SCAN", "barrier_on_the_curves_eV": {"HSE06": 0.01, "HISS": 0.06, "r²SCAN": 0.01}, "Marcus's_barrier_eV": {"HSE06": 0.0, "DD-r²SCAN": 0.21, "HISS": 0.01, "r²SCAN": 0.06}, "emitted_light_eV": {"HSE06": 0.35, "DD-r²SCAN": 1.47, "HISS": 0.46}, "its_width_at_0_K_eV": {"DD-r²SCAN": 0.65}, "absorbed_light_that_frees_the_carrier_eV": {"HSE06": 3.84, "DD-r²SCAN": 5.53, "HISS": 4.43, "r²SCAN": 2.86}, "doubts_on_the_cross_section": "A value over 1.0e-14 cm² passes what s-wave scattering allows at 300 K, so it only shows that the capture is very fast.", "direct_multiphonon_cross_section_at_300_K_cm²": {"HSE06": 1.1e-12, "DD-r²SCAN": 3.6e-16, "HISS": 3.9e-13, "r²SCAN": 7.5e-13}, "its_range_among_the_hybrids_in_decades": 3.5, "in_HSE06": {"coupling_eV_per_u½Å": 0.018, "coupling_taken_at": "Sn_Si–F_i(0)", "Sommerfeld_factor_at_300_K": 63.0, "coefficient_at_300_K_cm³_per_s": 6e-06, "cross_section_cm²": {"150 K": 2.1e-12, "450 K": 6.7e-13}, "its_activation_energy_near_300_K_eV": -0.03}}, "agreement_between_methods": {"the_level_lies": {"in the gap's lower half": "HSE06, DD-r²SCAN, HISS and r²SCAN"}, "the_lower_barrier_on_the_curves_is": {"the hole's": "HSE06, DD-r²SCAN, HISS and r²SCAN"}, "the_electron's_capture_is": {"inverted": "HSE06, DD-r²SCAN, HISS and r²SCAN"}, "the_hole's_capture_is": {"inverted": "HSE06, DD-r²SCAN and HISS", "not inverted": "r²SCAN"}, "range_of_λ_among_the_hybrids_as_percent_of_its_mean": 15}, "atoms_in_HSE06": {"orbital_that_takes_the_carrier": "By Löwdin's projections at x = 0.5 and one k-point, which can make like atoms differ, it has 65% on O4 (mostly p) and 20% on F1 (mostly p), and 1% on the half of the atoms that is furthest from the defect.", "bonds_and_near_distances_that_change_most_Å_from_0_to_-1": ["F1–O4 2.06 → 2.58", "O4–Sn1 2.070 → 1.947", "Si1–O4 1.679 → 1.584", "O3–Sn1 1.925 → 1.975", "Sn1–F1 2.020 → 1.977", "O2–Sn1 1.911 → 1.951", "O1–Sn1 1.903 → 1.939"], "columns": "atom | place at x = 0, in Å from the defect's middle | move to x = 1, in Å | moments at x = 0 and 1, in μB | Bader charges likewise", "nearest_atoms": ["Sn1 | -0.16 -0.01 1.00 | 0.01 -0.09 -0.18 | 0.00 0.00 | 2.67 2.68", "F1 | 0.16 0.01 -1.00 | 0.19 0.39 -0.04 | 0.26 0.00 | -0.61 -0.79", "O1 | 1.64 0.13 1.63 | -0.03 0.02 -0.02 | 0.00 0.00 | -1.49 -1.52", "O2 | -1.09 1.61 0.62 | -0.07 -0.06 0.04 | 0.00 0.00 | -1.48 -1.50", "O3 | -1.16 -0.81 2.43 | 0.07 0.12 0.01 | 0.00 0.00 | -1.49 -1.52", "O4 | -0.29 -1.77 -0.07 | -0.05 -0.08 0.08 | 0.67 0.00 | -0.98 -1.50", "O5 | 2.61 0.56 -1.44 | 0.17 -0.07 -0.03 | 0.00 0.00 | -1.67 -1.68", "Si1 | 0.92 -2.69 -0.79 | -0.10 0.04 0.06 | 0.03 0.00 | 3.34 3.34", "O6 | 1.84 -3.13 0.44 | 0.07 0.02 -0.07 | 0.01 0.00 | -1.66 -1.68"]}, "curves_in_HSE06": {"columns": "x | Q in u½Å | the cell's energy in eV above its own minimum, of Sn_Si–F_i(0) | of Sn_Si–F_i(-1). Brackets mark a point that the curve leaves out, as one charge's electrons are changing their state there or before it, and a dash one that wasn't obtained.", "points": ["-0.99 | -3.85 | 2.653 | (9.119)", "-0.77 | -3.01 | 1.445 | 7.105", "-0.54 | -2.11 | 0.637 | 5.032", "-0.30 | -1.19 | 0.181 | 3.367", "0.00 | 0.00 | 0.000 | 1.844", "0.25 | 0.97 | 0.099 | 0.991", "0.50 | 1.95 | 0.360 | 0.426", "0.75 | 2.92 | 0.707 | 0.104", "1.00 | 3.90 | (0.981) | 0.000", "1.29 | 5.03 | (1.210) | 0.135", "1.61 | 6.28 | (1.695) | 0.600", "1.93 | 7.53 | – | 1.403", "2.26 | 8.83 | – | 2.604"]}, "host_crystal": {"primitive_cell_Å": ["4.9192 0.0000 0.0000", "-2.4596 4.2602 0.0000", "0.0000 0.0000 5.4160"], "supercell_matrix": [[-2, 1, 0], [-2, -3, 0], [2, 1, 2]], "nearest_image_Å": 13, "means_over_directions_in_r²SCAN": {"optical_permittivity": 2.4, "static_permittivity": 4.5, "mean_longitudinal_optical_phonon_meV": 124}, "masses_of_one_band_and_valley_in_HSE06": {"electron": {"density_of_states": 0.49, "harmonic_mean": 0.49}, "hole": {"density_of_states": 4.2, "harmonic_mean": 3.0}}}, "notes_on_the_results": {"notes_with_values_in_HSE06_unless_they_name_another_method": ["In HSE06 the carrier changes its orbital on the defect between the minima. The curves keep to one orbital, so barriers beyond that change are less sure.", "A level that involves a strongly relaxed state can depend on the cell. "]}, "run_times": ["HSE06 relaxation and search for lower electronic states in our DFT code, 3 runs (145 atoms): 17 to 36 s each on one H100.", "HSE06 in our DFT code: both charges' relaxations, the points of both curves, and the searches for lower electronic states (145 atoms): 139 s on one H100.", "HSE06 relaxation of the perfect supercell, and band edges in the primitive cell, in our DFT code (144 atoms): 15 s on one H200.", "HSE06 electron–phonon couplings with the band edges in our DFT code (145 atoms): 121 s on one H100.", "DD-r²SCAN in our DFT code: both charges' relaxations, the points of both curves, and the searches for lower electronic states (145 atoms): 232 s on one H100.", "DD-r²SCAN relaxation of the perfect supercell, and band edges in the primitive cell, in our DFT code (144 atoms): 16 s on one H200.", "HISS in our DFT code: both charges' relaxations, the points of both curves, and the searches for lower electronic states (145 atoms): 205 s on one H100.", "HISS relaxation of the perfect supercell, and band edges in the primitive cell, in our DFT code (144 atoms): 24 s on one H200.", "r²SCAN in our DFT code: both charges' relaxations, the points of both curves, and the searches for lower electronic states (145 atoms): 646 s on 32 vCPUs (AMD EPYC 9755).", "r²SCAN relaxation of the perfect supercell, and band edges in the primitive cell, in our DFT code (144 atoms): 10 s on 32 vCPUs (AMD EPYC)."]}